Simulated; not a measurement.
{"formula": "CaInAlF6", "space_group": "P312", "property": "piezoelectric response", "method": {"name": "r²SCAN, from the Berry phases and stresses of strained cells, the Born charges and the vibrations at Γ, at 0 K", "program": "dft", "known_error": "In our tests of r²SCAN on three crystals like wurtzite, d₃₃ was 2 to 20% from the measured one, and a soft crystal's coefficients, or those whose electrons' and atoms' parts largely cancel, can be much further off."}, "notes": ["The coefficients are the independent ones of one domain, in Voigt's notation, with x along a and y in the plane of a and b. e is for a held strain, and d for a free crystal. Both change sign in the inverted crystal.", "The remaining notes are on the crystal's structure and ground state.", "The gap of a halide in r²SCAN is typically 25 to 35% too narrow, by our tests."], "values": {"largest_longitudinal_e_C_per_m2": 0.68, "largest_longitudinal_d_pC_per_N": 53.8, "largest_shear_d_pC_per_N": 111, "size_of_hydrostatic_d_pC_per_N": 0.0, "largest_longitudinal_g_mV_m_per_N": 338, "largest_thickness_coupling_k2_percent": 7.2, "largest_shear_thickness_coupling_k2_percent": 43.7, "largest_clamped_film_e31f_C_per_m2": 1.23, "largest_harvesting_figure_GPa": 16.5, "e_C_per_m2": {"e14": 0.02, "e22": -0.68}, "d_pC_per_N": null, "elastic_constants_GPa": {"C11": 71.7, "C12": 56.5, "C13": 22.5, "C33": 30.0, "C44": 9.0, "C15": 3.3}}, "structure": {"cell": {"a": 5.573, "c": 5.645}, "sites": [["Ca", "1a", 0, 0, 0], ["In", "1d", "1/3", "2/3", 0.5], ["Al", "1e", "2/3", "1/3", 0], ["F", "6l", 0.3904, 0.0725, 0.8172]], "relaxed_in": "r²SCAN", "starting_structure": "a calculated one from the Alexandria database"}, "ground_state": {"method": "r²SCAN", "program": "dft", "energy_above_hull_meV_per_atom": 85, "magnetic_order": "none"}, "notes_on_the_results": {"notes": ["Strain coefficients, for a free crystal, as calculated but too unsure to count: d₁₄ = 40.9 and d₂₂ = −53.8 pC/N.", "The longitudinal e is largest in size along the lattice's [1 −1 0], at −0.68 C/m². Of that, −0.05 comes from the electrons with the atoms held, and −0.63 from the atoms' shifts, to which the vibration at 56 cm⁻¹ (61% In and 27% F, by kinetic energy) gives −0.37.", "A plate's most nearly longitudinal thickness vibration has a coupling k² of up to 7.2%, with the plate's normal along the lattice's [1 −1 0]. Along it, the static permittivity with the cell held is 9.6, and the stiffness against stretching is 72 GPa. A shear thickness vibration's k² is up to 43.7%, with the normal along (x, y, z) = (0.99, 0.00, 0.14). Its motion is along (x, y, z) = (0.00, 1.00, 0.00), with an e of 0.67 C/m² in size and a stiffness at zero field of 6.7 GPa. The static permittivity along that normal is 9.8.", "In a film that its substrate holds in the plane, the transverse coefficient e₃₁,f, which is the charge on its faces for a stretch in the plane, is up to 1.23 C/m² in size, with the film's normal along the lattice's [1 −1 0]. With that normal, e₃₁,f is +1.23 C/m² for a stretch along (x, y, z) = (0.50, 0.87, 0.05), against +0.21 for one across that. Of the +1.23, +0.08 comes from the electrons with the atoms held, and +1.15 from the atoms' shifts, to which the vibration at 56 cm⁻¹ (61% In and 27% F, by kinetic energy) gives +0.67. The harvesting figure e₃₁,f²/ε is up to 16.5 GPa, with the normal along the lattice's [1 −1 0], where the film's relative permittivity is 10.3.", "The strain coefficients d are too unsure to count one by one, since together they would change by more than a quarter with C₁₁, C₂₂, … C₆₆ each 1 GPa stiffer and the vibrations stiffer by their likely error. Most of that change comes from the elastic constants. The largest longitudinal d is less sensitive, and is 53.8 pC/N in size, with the field along the lattice's [1 −1 0]. A plate's largest voltage coefficient g is less sensitive, and is 338 mV m/N in size, with the field along the lattice's [1 −1 0]. The largest shear coefficient is less sensitive, and is 111 pC/N in size, with the field along (x, y, z) = (0.98, 0.00, 0.18). The crystal isn't polar, so an equal pressure on all sides gives no polarisation."]}, "run_times": {"this_property": ["r²SCAN DFPT Γ-point phonons, permittivity and Born charges with their ground state (9 atoms, 4×4×4 k-mesh, further k-points of its own for the field's response): 11 s on 16 vCPUs (AMD EPYC).", "r²SCAN single point with Berry-phase polarisation, 5 runs (9 atoms, 5×5×5 k-mesh): 7 to 19 s each on 4 vCPUs, summing to 56 s.", "Together these used 6.7 vCPU-minutes."]}}